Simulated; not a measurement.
{"formula": "Na2BaNpF8", "space_group": "I-4m2", "property": "band gap", "method": {"name": "HSE06, without phonons or spin–orbit coupling", "program": "dft", "known_error": "We have no test on such magnets, and in our tests on four magnetic dioxides of actinides HSE06 missed the measured gap by 0.3 eV on average."}, "notes": ["The least direct gap is taken within one spin.", "Spin–orbit coupling, which is left out, splits a partly filled f shell, and may change this gap markedly.", "Coordinates of k are in the reciprocal axes of the conventional cell.", "The remaining notes are on the crystal's structure and ground state.", "A partly filled 5f shell has several states in r²SCAN, and a calculation can end in one that is up to 0.1 eV per atom above the lowest, with another gap and another ranking of the magnetic orders.", "The ground state's moments on neptunium are the spins alone, without the orbital moments that spin–orbit coupling brings. The real moments on neptunium, and their order, may be quite different, or they may vanish.", "r²SCAN puts the filled 5f levels of neptunium too high and the empty ones too low, so the real gap may be much wider than r²SCAN's, as it was by 1.5 to 2 eV in our tests of three dioxides.", "r²SCAN can choose the wrong magnetic order, or give one to a crystal that really has none."], "caution": "The crystal's structure or ground state is in some doubt; see the notes after the results.", "values": {"band_gap_eV": 4.13, "gap_type": "indirect, but nearly direct", "valence_top_at": "zone-boundary point k = (0.5, 0.5, 0)", "conduction_bottom_at": "zone-boundary point k = (0.5, 0, 0.5)", "least_direct_gap_eV": 4.14, "least_direct_gap_at": "zone-boundary point k = (0.5, 0, 0.5)", "band_gap_with_spin_orbit_eV": null}, "structure": {"cell": {"a": 5.657, "c": 11.598}, "sites": [["Na", "2a", 0, 0, 0], ["Na", "2c", 0, 0.5, 0.25], ["Ba", "2b", 0, 0, 0.5], ["Np", "2d", 0, 0.5, 0.75], ["F", "16j", 0.2268, 0.2598, 0.863]], "relaxed_in": "r²SCAN", "starting_structure": "a calculated one from the Alexandria database"}, "ground_state": {"method": "r²SCAN", "program": "dft", "energy_above_hull_meV_per_atom": 25, "band_gap_eV": 1.77, "band_gap_with_spin_orbit_eV": 1.54, "magnetic_order": "ferromagnetic", "kind_of_order_is_decided_in_this_method": false}, "notes_on_the_results": {"notes": ["Both edges belong to the majority spin.", "HSE06 with spin–orbit coupling isn't set up here for magnets. The change that the coupling makes in r²SCAN would leave a gap of 3.90 eV, but what it does to this partly filled shell there needn't hold in HSE06.", "The remaining notes are on the crystal's structure and ground state.", "The magnetic order is undecided, since the lowest states are too close to rank with confidence."]}, "run_times": {"this_property": ["HSE06 single point with band energies, 2 runs (12 atoms, 75 k-points, bands at 5 k-points, spin-polarised): 3.3 to 5.0 min each on 16 vCPUs (Intel Xeon).", "PBEsol+U single point, 2 runs (12 atoms, 16 k-points, spin-polarised): 11 to 15 s each on 4 vCPUs (Intel Xeon).", "PBEsol+U search for the lowest filling of the orbitals (12 atoms, 16 k-points, spin-polarised, light settings): 31 s on 4 vCPUs (Intel Xeon).", "Together these used 2.3 vCPU-hours."]}}